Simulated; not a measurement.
{"formula": "Tl3Ca2US6", "space_group": "C2/m", "property": "Bader charges", "method": {"name": "r²SCAN+rVV10, with Bader's analysis of the density", "program": "our DFT code", "known_error": "In our tests on over 100 crystals, our DFT code's and VASP's mean charges of an element differed by 0.01 e in the median, and by about 0.3 e at most, in perchlorates, where our DFT code's match a calculation with all the electrons."}, "notes": ["A Bader charge is not an oxidation state: in a salt it's usually smaller, and in an alloy it also counts how the atoms share the space.", "Our own script averages the atoms' charges, and gives any maximum of the density on a bond between two like atoms of a non-metal or metalloid to those atoms.", "The values leave out spin–orbit coupling.", "The remaining notes are on the crystal's structure and ground state.", "A partly filled 5f shell has several states in r²SCAN, and a calculation can end in one that is up to 0.1 eV per atom above the lowest, with another gap and another ranking of the magnetic orders.", "The ground state's moments on uranium are the spins alone, without the orbital moments that spin–orbit coupling brings. The real moments on uranium, and their order, may be quite different, or they may vanish.", "r²SCAN puts the filled 5f levels of uranium too high and the empty ones too low, so the real gap may be much wider than r²SCAN's.", "With spin–orbit coupling a gap in r²SCAN+rVV10 is usually too narrow, so it needn't be nearer the real one than the gap without.", "r²SCAN+rVV10 can choose the wrong magnetic order, or give one to a crystal that really has none."], "structure": {"cell": {"a": 6.997, "b": 12.076, "c": 7.736, "beta": 107.25}, "sites": [["Tl", "2a", 0, 0, 0], ["Tl", "4g", 0, 0.3295, 0], ["Ca", "4h", 0, 0.166, 0.5], ["U", "2d", 0, 0.5, 0.5], ["S", "4i", 0.2585, 0, 0.7073], ["S", "8j", 0.2218, 0.3449, 0.6993]], "relaxed_in": "r²SCAN+rVV10", "starting_structure": "a calculated one from the Alexandria database"}, "values": {"mean_charges_e": {"Tl": 0.61, "Ca": 1.51, "U": 2.16, "S": -1.17}, "mean_basin_volumes_Å3": {"Tl": 29.6, "Ca": 13.4, "U": 18.3, "S": 29.7}}, "ground_state": {"method": "r²SCAN+rVV10", "program": "our DFT code", "energy_above_hull_meV_per_atom": 0, "magnetic_order": "antiferromagnetic"}, "run_times": {"this_property": ["Our DFT code, r²SCAN+rVV10 single point with Bader charges (24 atoms, 81 k-points, spin-polarised): 2.8 min on 16 vCPUs (Intel Xeon)."]}}